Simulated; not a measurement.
{"formula": "C10H13NO5", "space_group": "P-1", "property": "refractive index and optical absorption", "method": {"name": "r²SCAN+rVV10 by independent particles, moved to HSE06's gap, without excitons, local fields, phonons or spin–orbit coupling", "program": "dft", "known_error": "In our tests on three crystals of molecules or rare-gas atoms the refractive index was 6 to 9% too high, partly because their relaxed cells are denser than the measured ones."}, "notes": ["Local fields, which are strong in a molecule or a molecular ion, would lower the index most along its bonds, and can halve the birefringence, though they hardly changed a carbonate's.", "The onsets rest on HSE06's gap, which is too narrow in such crystals, and leave out excitons, which lower a real edge and so take back much of that error, or reverse it. In our two tests, that gap lay 0.3 and 0.4 eV above the measured edge of absorption.", "Coordinates of k are in the reciprocal axes of the conventional cell.", "The remaining notes are on the crystal's structure and ground state.", "In a crystal of molecules, the gap in r²SCAN+rVV10 was typically 35 to 45% narrower than by G₀W₀ in our tests."], "structure": {"cell": {"a": 5.945, "b": 7.52, "c": 12.093, "alpha": 90.93, "beta": 102.31, "gamma": 108.78}, "sites": [["C", "2i", -0.0151, 0.2741, 0.0672], ["C", "2i", 0.1137, 0.7785, 0.1668], ["C", "2i", 0.1268, 0.2896, 0.8941], ["C", "2i", 0.1753, 0.3162, 0.012], ["C", "2i", 0.1931, 0.8905, 0.6145], ["C", "2i", 0.214, 0.7024, 0.5855], ["C", "2i", 0.2554, 0.7963, -0.0045], ["C", "2i", 0.3066, 0.8231, 0.1133], ["C", "2i", 0.3953, 0.658, 0.6817], ["C", "2i", 0.434, 0.4748, 0.6484], ["H", "2i", 0.0109, 0.765, 0.3207], ["H", "2i", 0.0221, 0.2941, 0.1589], ["H", "2i", 0.0345, 0.5963, 0.5762], ["H", "2i", 0.2757, 0.7019, 0.5069], ["H", "2i", 0.2681, 0.9441, 0.3179], ["H", "2i", 0.2736, 0.3199, 0.8498], ["H", "2i", 0.2676, 0.7162, 0.3238], ["H", "2i", 0.269, 0.1466, 0.5775], ["H", "2i", 0.2538, 0.2378, 0.3063], ["H", "2i", 0.3629, 0.3702, 0.0606], ["H", "2i", 0.4043, 0.8318, 0.9524], ["H", "2i", 0.3175, 0.6374, 0.7572], ["H", "2i", 0.4934, 0.8806, 0.1631], ["O", "2i", 0.1059, 0.9192, 0.6933], ["O", "2i", 0.2451, 0.3294, 0.6218], ["O", "2i", 0.2823, 0.0217, 0.5495], ["O", "2i", 0.3527, 0.5184, 0.3502], ["O", "2i", 0.3812, 0.1913, 0.2917], ["N", "2i", 0.1691, 0.8039, 0.2905]], "relaxed_in": "r²SCAN+rVV10", "starting_structure": "a measured one from the Crystallography Open Database"}, "values": {"refractive_index_at_long_wavelengths": 1.68, "electronic_permittivity": 2.82, "refractive_index_at_589_nm": 1.71, "refractive_index_at_589_nm_by_polarisation": {"at 8° from b": 1.58, "at 31° from c": 1.73, "at 25° from a": 1.8}, "birefringence_at_long_wavelengths": 0.194, "birefringence_at_589_nm": 0.214, "abbe_number": 34, "onset_of_direct_absorption_at_1_per_μm_eV": 5.64, "onset_above_band_gap_eV": 0.2, "onset_of_direct_absorption_at_10_per_μm_eV": 5.74, "direct_absorption_at_589_nm_per_μm": 0, "efficiency_of_an_ideal_solar_cell_0.5_μm_thick_by_direct_absorption_percent": 0.0}, "ground_state": {"method": "r²SCAN+rVV10", "program": "dft", "energy_above_hull_meV_per_atom": 152, "magnetic_order": "none"}, "notes_on_the_results": {"notes": ["Every transition is moved up by 0.79 eV, which makes the least direct gap 5.54 eV, as in HSE06. The band gap in HSE06 is 5.45 eV, and without phonons nothing is absorbed between the two.", "The transition across r²SCAN+rVV10's least direct gap, at the zone-boundary point k = (0.5, 0, −0.5), is forbidden or nearly so: its Kane energy 2|p|²/m is under 0.01 eV. The first transition at that point whose mean Kane energy is 1 eV or more lies 0.36 eV higher.", "Some polarisation reaches 1 per μm at 5.60 eV, and at 5.76 eV all of them do, a spread of 0.16 eV. The first polarisation lies at 32° from b and the last at 36° from b, 68° apart.", "Up to 13 eV, the mean ε₂, smoothed by 0.1 eV, has peaks of 5.9 at 6.0 eV, 1.2 at 7.6 eV, 1.2 at 8.1 eV and 1.7 at 9.9 eV.", "The remaining notes are on the crystal's structure and ground state.", "Its volume ends 7% smaller than in the measured structure from which it began. The calculation leaves out thermal and zero-point expansion."]}, "run_times": {"this_property": ["HSE06 single point with band energies (58 atoms, 12 k-points, bands at 7 k-points): 37 s on 16 vCPUs (Intel Xeon).", "r²SCAN+rVV10 single point with independent-particle optics (58 atoms, 32 k-points, 217 bands, k·p interpolation between the k-points): 71 s on 16 vCPUs (Intel Xeon).", "r²SCAN+rVV10 single point with independent-particle optics (58 atoms, 32 k-points, 1 k-point for the optics, 90 empty bands): 34 s on 16 vCPUs (Intel Xeon).", "Together these used 38 vCPU-minutes."]}}